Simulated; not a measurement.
{"formula": "Ca2Sn2Bi3", "space_group": "C2/m", "property": "Mössbauer parameters", "of": {"nucleus": "119Sn"}, "method": {"name": "r²SCAN+rVV10", "program": "dft", "known_error": "In our tests its isomer shifts missed 27 measured ones by 0.12 mm/s on average, and its splittings were typically a quarter off, and too large for tin(II)."}, "notes": ["The parameters are for atoms at rest. Velocities are for the γ ray of 23.87 keV. The splitting has the sign of eQVzz, for the excited level's tabulated quadrupole moment Q of −132 mb (Stone, IAEA, INDC(NDS)-0833, 2021).", "The isomer shift is against CaSnO₃ or SnO₂, from the density at the nucleus by a straight line that is fitted to the measured shifts of 27 sites. How well it ranks similar crystals hasn't been tested.", "Spin–orbit coupling is left out, which can move the gradients at and beside Sn and Bi. In our tests it moved some heavy elements' by next to nothing, and Bi's in Bi₂Se₃ by over half."], "structure": {"cell": {"a": 12.053, "b": 4.439, "c": 9.923, "beta": 121.68}, "sites": [["Ca", "4i", 0.2657, 0, 0.8039], ["Sn", "4i", 0.3181, 0, 0.4817], ["Bi", "2a", 0, 0, 0], ["Bi", "4i", 0.4447, 0, 0.2057]], "relaxed_in": "r²SCAN+rVV10", "starting_structure": "a calculated one from the Alexandria database"}, "values": {"sites": {"Sn": {"isomer_shift_mm_per_s": 2.36, "quadrupole_splitting_mm_per_s": -1.06, "Vzz_1e21_V_per_m2": 12.3, "asymmetry": 0.48, "Vzz_axis": "at 59° to its shortest bond (to Sn)"}}}, "ground_state": {"method": "r²SCAN+rVV10", "program": "dft", "energy_above_hull_meV_per_atom": 77, "magnetic_order": "none"}, "notes_on_the_results": {"notes": ["By Löwdin's projections, Sn's valence shell holds 1.52 s and 2.62 p electrons, of which the p orbital along the axis of Vzz holds 0.74 electrons, and the two across it 0.94 each on average. These counts move charge from anions to cations, so they compare only between sites with like neighbours, and to about 0.03 electron. In our tests such counts followed large changes of a gradient, but not always those of about 10%. In a few test crystals an s electron was worth about +3.6 mm/s of shift, and a p electron −0.4."]}, "run_times": {"this_property": ["r²SCAN+rVV10 single point with electric field gradients, 2 runs (7 atoms): 17 s (810 k-points) and 25 s (1,944 k-points) on 16 vCPUs (AMD EPYC).", "r²SCAN+rVV10 single point (7 atoms, 432 k-points): 16 s on 16 vCPUs (AMD EPYC).", "Together these used 15 vCPU-minutes."]}}